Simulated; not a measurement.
{"material": "amorphous SiO₂/largely crystalline HfO₂ with an oxide layer of 75% Gd and 25% B", "family": "dipole layers between amorphous silica and largely crystalline hafnia", "design": {"dopant": "B", "codopant": "Gd", "share": 75}, "added_cations_1e14_per_cm2": {"B": 1.81, "Gd": 5.44}, "method": "Learned potentials made this structure. NEP89 quenched the two films, and PET-MAD relaxed them, and then, with every mass set to 25 u, melted the middle of the stack at 5000 K, held it at 3200 K for 4.5 ps, cooled it to 1400 K in 9 ps and then to 100 K, and relaxed it. r²SCAN in VASP at 420 eV (PAW, Γ point, dipole correction) then relaxed it for up to 12 steps, towards 0.12 eV/Å. Atoms tagged 0 stayed where the potentials put them, and those tagged 2 moved as one body. A threshold shift is the vacuum step of a blank, which is the same stack with a layer of HfO₂, less this stack's. The learned potential is poor for open 4f shells, so it melted Y in place of Gd, and only the DFT relaxation tells the two apart. There Gd is trivalent, with its 4f electrons held in the core, so their levels are left out of the gap. Our DFT code has no PAW file of Eu, Gd or Yb with 4f in the core, so VASP calculated these cells. The undoped ones are our DFT code's.", "check_against_measurements": "This method missed its check: for six elements, differences between mean shifts were 0.32 V off, where 0.25 was allowed and predicting no change gives 0.44. That supports a large change's direction, and not its size. The other quantities are unchecked. No measured shift was compared for B. Measured with Gd alone, in other stacks: about −0.35 V from a cap of unknown dose, though +0.11 V without the gate's silicon overlayer (Caraveo-Frescas et al., Applied Physics Letters, 2012).", "limits": "There is no silicon channel, gate metal or fixed charge, and the layer was put at the interface by hand. The potentials have no explicit long-range electrostatics. PET-MAD's energies favour large dipoles more than r²SCAN's do, so it probably exaggerates differences between layers. The slab's free faces can set its gap. The melt's height is fixed by an assumed volume for each oxide, which the added thickness mostly repeats.", "note": "This is one small glass. Its step scatters from glass to glass by 0.6 to 1.2 V, depending on the layer, so only the mean of many is a prediction. A state's shares are of its weight inside VASP's PAW spheres, and another division would give other shares.", "zero_of_the_shifts": "The blank only adds HfO₂ to HfO₂, which should shift nothing, yet its vacuum step lies 0.26 ± 0.05 V from that of the stack with no layer, for an unknown cause. So the zero of these shifts is unsure by about that much, and those from the blank were mostly more negative than the measured ones.", "threshold_shift_of_all_cells_V": {"mean": -0.361, "standard_error": 0.087, "cells": 128, "mean_from_the_stack_with_no_layer": -0.096}, "r2SCAN": {"vacuum_step_hafnia_less_silica_eV": -1.618, "slab_gap_eV": 3.948, "highest_filled_state_shares": {"O": 0.93, "Si": 0.02, "Hf": 0.0, "Gd": 0.06, "B": 0.0}, "lowest_empty_state_shares": {"O": 0.15, "Si": 0.0, "Hf": 0.85, "Gd": 0.0, "B": 0.0}, "threshold_shift_V": 0.329, "largest_force_left_eV_per_angstrom": 0.329, "dopants": {"B": {"effective_coordination_number": 2.96, "oxygen_bond_angstrom": 1.382, "share_of_its_oxygens_on_Si": 0.0, "share_of_its_oxygens_on_Hf": 0.83}, "Gd": {"effective_coordination_number": 5.53, "oxygen_bond_angstrom": 2.322, "share_of_its_oxygens_on_Si": 0.57, "share_of_its_oxygens_on_Hf": 0.43}}, "Si_O_Si_bridges": 41, "oxygens_on_one_Si": 14, "O_O_bonds": 0}, "structure_from_the_learned_potentials": {"cell_angstrom": [10.5, 10.5, 29.0], "elements": "O O O Si O Si Si Si Si O O O Si O O Si O O Si O Si O O Si O Si O Si O Si O O O O O Si O O Si O Si O O O O O O Si O O O O O O O Si O Si Si Si Si O Si O O O O O Si O O O O Hf O Hf Hf O O O O O O O O O Hf Hf O O O Hf O Hf O O O O Hf O Hf O O O Hf O Hf Hf O O O O Hf Hf Hf O Hf Hf O Hf O O O Hf Hf Hf O O O Hf O Hf O O O O O O O O Hf O O O O O O O O O Gd Gd O Gd O O Gd Gd O Gd O B B O", "tags": "10100111100101111100001100001000111111010101001000010001111010110101010022122122122221112121112222212211211121221221111211112212122111212111122211111111111111111111", "positions_angstrom": [[5.907, 3.325, 14.204], [8.64, 5.703, 7.523], [2.115, 9.782, 9.118], [5.654, 4.928, 6.713], [6.681, 10.021, 8.823], [5.337, 0.341, 8.623], [2.013, 7.189, 16.228], [4.382, 3.731, 14.769], [1.677, 4.875, 9.293], [6.353, 4.644, 8.16], [8.553, 8.902, 7.405], [0.444, 2.144, 12.309], [1.719, 0.686, 8.504], [0.659, 10.17, 11.633], [7.489, 6.12, 11.728], [10.384, 8.919, 10.913], [4.431, 9.64, 7.981], [9.237, 8.22, 11.841], [2.967, 1.622, 5.935], [2.766, 3.223, 5.624], [8.082, 9.222, 8.902], [2.188, 3.916, 7.993], [7.616, 7.926, 9.804], [1.248, 1.166, 11.336], [8.873, 7.211, 5.376], [7.969, 4.474, 8.37], [9.904, 9.843, 5.364], [2.728, 4.519, 6.578], [9.55, 4.62, 12.424], [0.227, 0.651, 5.905], [0.451, 7.987, 6.746], [4.494, 1.259, 5.442], [7.155, 3.548, 11.894], [9.502, 9.619, 9.685], [8.439, 4.489, 9.891], [3.33, 8.777, 8.785], [1.24, 1.544, 9.768], [2.872, 6.955, 12.491], [8.563, 2.838, 5.982], [2.806, 1.353, 11.823], [8.208, 5.837, 5.952], [4.665, 0.656, 10.082], [2.876, 1.287, 7.529], [5.472, 1.491, 12.367], [8.455, 3.114, 7.596], [5.592, 3.574, 5.848], [3.367, 7.606, 15.368], [9.53, 8.482, 6.192], [0.432, 0.506, 7.521], [6.58, 5.996, 5.905], [1.726, 0.815, 5.243], [2.809, 5.778, 10.115], [4.114, 5.325, 6.839], [0.811, 6.047, 8.532], [7.326, 1.817, 5.567], [7.713, 7.702, 11.425], [1.063, 7.797, 10.707], [4.248, 0.63, 11.672], [2.594, 7.186, 10.92], [1.43, 6.865, 7.28], [6.588, 2.527, 12.968], [1.761, 5.754, 6.129], [8.263, 4.7, 11.501], [0.998, 4.088, 10.473], [8.563, 4.352, 5.296], [1.523, 5.698, 16.015], [5.712, 1.647, 7.68], [3.711, 8.191, 10.245], [5.797, 2.002, 6.11], [6.595, 8.465, 12.28], [2.737, 7.598, 7.91], [9.898, 2.016, 5.601], [8.196, 3.134, 21.944], [9.669, 10.133, 23.328], [8.66, 8.039, 16.619], [9.671, 3.133, 23.328], [1.832, 8.383, 22.225], [6.853, 8.254, 20.076], [0.465, 4.881, 23.696], [2.945, 6.633, 21.941], [3.488, 4.404, 13.59], [5.666, 6.635, 21.747], [8.524, 1.384, 23.757], [3.273, 4.883, 23.755], [8.194, 6.636, 21.945], [2.895, 10.251, 16.775], [5.992, 3.29, 19.549], [0.01, 4.444, 16.333], [0.464, 8.384, 23.699], [1.713, 8.557, 20.136], [5.665, 10.133, 21.747], [4.483, 1.02, 16.844], [4.526, 2.802, 18.219], [8.362, 7.755, 18.602], [0.418, 3.132, 21.74], [5.713, 1.382, 23.704], [2.947, 3.133, 21.94], [8.524, 8.385, 23.757], [4.419, 3.132, 23.331], [0.533, 9.807, 17.962], [7.082, 1.384, 22.232], [3.272, 1.384, 23.754], [1.28, 4.923, 20.142], [4.272, 4.846, 19.206], [7.084, 4.884, 22.23], [0.649, 0.129, 14.696], [0.728, 6.768, 19.548], [10.27, 10.194, 19.77], [0.416, 10.132, 21.741], [6.787, 4.991, 20.172], [0.416, 6.634, 21.742], [8.525, 4.886, 23.756], [6.014, 10.115, 19.435], [7.08, 8.384, 22.234], [1.834, 4.881, 22.225], [9.503, 1.565, 19.64], [2.77, 9.352, 18.588], [10.082, 9.671, 16.09], [2.119, 7.419, 17.872], [4.416, 10.132, 23.331], [9.78, 6.257, 18.332], [6.763, 1.44, 20.066], [7.204, 3.305, 17.95], [5.426, 6.593, 19.641], [1.833, 1.383, 22.224], [9.67, 6.634, 23.328], [9.723, 8.187, 20.01], [5.714, 4.882, 23.701], [8.261, 9.264, 14.772], [4.417, 6.632, 23.331], [5.668, 3.132, 21.746], [8.29, 1.572, 17.991], [8.789, 4.895, 15.679], [4.919, 10.428, 15.22], [3.272, 8.383, 23.753], [4.469, 8.285, 19.113], [0.464, 1.384, 23.696], [4.186, 0.278, 18.938], [0.989, 8.281, 15.604], [6.697, 6.61, 18.108], [0.713, 2.978, 19.513], [2.944, 10.133, 21.941], [8.193, 10.134, 21.944], [5.712, 8.383, 23.706], [2.296, 3.54, 18.298], [8.327, 9.941, 18.721], [4.161, 9.865, 12.677], [10.101, 3.172, 17.847], [1.519, 1.202, 20.045], [6.792, 7.32, 15.196], [2.763, 9.719, 14.592], [1.155, 4.246, 12.59], [4.853, 5.065, 15.617], [4.478, 6.504, 13.859], [0.506, 3.416, 14.757], [9.143, 1.014, 16.305], [9.824, 1.764, 14.152], [6.9, 5.267, 16.388], [6.361, 0.59, 17.613], [6.4, 10.053, 13.689], [3.83, 2.491, 15.61], [7.827, 8.151, 15.465], [3.583, 3.776, 18.526], [7.684, 1.477, 13.535]]}, "structure_after_r2SCAN": {"cell_angstrom": [10.5, 10.5, 29.0], "elements": "O O O Si O Si Si Si Si O O O Si O O Si O O Si O Si O O Si O Si O Si O Si O O O O O Si O O Si O Si O O O O O O Si O O O O O O O Si O Si Si Si Si O Si O O O O O Si O O O O Hf O Hf Hf O O O O O O O O O Hf Hf O O O Hf O Hf O O O O Hf O Hf O O O Hf O Hf Hf O O O O Hf Hf Hf O Hf Hf O Hf O O O Hf Hf Hf O O O Hf O Hf O O O O O O O O Hf O O O O O O O O O Gd Gd O Gd O O Gd Gd O Gd O B B O", "tags": "10100111100101111100001100001000111111010101001000010001111010110101010022122122122221112121112222212211211121221221111211112212122111212111122211111111111111111111", "positions_angstrom": [[6.033, 3.467, 13.899], [8.64, 5.703, 7.523], [2.115, 9.772, 9.083], [5.654, 4.928, 6.713], [6.681, 10.021, 8.823], [5.335, 0.315, 8.574], [2.166, 7.819, 15.976], [4.679, 4.22, 14.432], [1.615, 4.846, 9.27], [6.353, 4.644, 8.16], [8.553, 8.902, 7.405], [0.777, 2.344, 12.338], [1.719, 0.686, 8.504], [0.542, 10.279, 11.666], [7.635, 6.064, 11.727], [10.29, 9.033, 10.933], [4.446, 9.6, 7.931], [9.166, 8.311, 11.873], [2.967, 1.622, 5.935], [2.766, 3.223, 5.624], [8.082, 9.222, 8.902], [2.188, 3.916, 7.993], [7.63, 7.919, 9.813], [1.317, 1.199, 11.393], [8.873, 7.211, 5.376], [7.969, 4.474, 8.37], [9.904, 9.843, 5.364], [2.728, 4.519, 6.578], [9.476, 4.338, 12.468], [0.227, 0.651, 5.905], [0.451, 7.987, 6.746], [4.494, 1.259, 5.442], [7.08, 3.49, 11.534], [9.431, 9.725, 9.703], [8.568, 4.535, 9.834], [3.334, 8.78, 8.762], [1.391, 1.547, 9.816], [2.558, 7.035, 12.442], [8.563, 2.838, 5.982], [2.868, 1.002, 11.967], [8.208, 5.837, 5.952], [4.61, 0.568, 10.02], [2.876, 1.287, 7.529], [5.512, 1.425, 12.222], [8.455, 3.114, 7.596], [5.592, 3.574, 5.848], [3.533, 8.18, 15.123], [9.53, 8.482, 6.192], [0.432, 0.506, 7.521], [6.58, 5.996, 5.905], [1.726, 0.815, 5.243], [2.678, 5.773, 10.19], [4.114, 5.325, 6.839], [0.811, 6.047, 8.532], [7.326, 1.817, 5.567], [7.714, 7.646, 11.429], [0.928, 7.905, 10.592], [4.353, 0.444, 11.624], [2.416, 7.25, 10.858], [1.43, 6.865, 7.28], [6.605, 2.533, 12.722], [1.761, 5.754, 6.129], [8.29, 4.602, 11.43], [0.876, 4.083, 10.415], [8.563, 4.352, 5.296], [1.609, 6.356, 15.732], [5.712, 1.647, 7.68], [3.642, 8.177, 10.247], [5.797, 2.002, 6.11], [6.522, 8.278, 12.31], [2.737, 7.598, 7.91], [9.898, 2.016, 5.601], [8.298, 3.799, 21.7], [9.772, 10.798, 23.084], [9.009, 8.632, 16.543], [9.774, 3.798, 23.084], [1.935, 9.048, 21.981], [6.975, 8.912, 19.86], [0.568, 5.546, 23.452], [3.048, 7.298, 21.697], [3.707, 4.736, 13.25], [5.769, 7.3, 21.503], [8.627, 2.05, 23.513], [3.376, 5.548, 23.511], [8.296, 7.302, 21.701], [3.087, 10.877, 16.574], [6.033, 3.916, 19.304], [0.385, 4.892, 16.162], [0.567, 9.049, 23.455], [1.88, 9.194, 19.917], [5.768, 10.799, 21.504], [4.641, 1.648, 16.637], [4.464, 3.403, 18.131], [8.515, 8.399, 18.466], [0.521, 3.798, 21.496], [5.816, 2.048, 23.46], [3.05, 3.799, 21.696], [8.627, 9.051, 23.513], [4.522, 3.797, 23.087], [0.78, 10.51, 17.801], [7.185, 2.05, 21.988], [3.374, 2.049, 23.51], [1.452, 5.571, 19.929], [4.346, 5.584, 18.806], [7.186, 5.549, 21.987], [0.826, 0.882, 14.626], [0.873, 7.41, 19.336], [10.403, 10.858, 19.546], [0.519, 10.797, 21.498], [6.826, 5.614, 19.943], [0.519, 7.299, 21.498], [8.628, 5.551, 23.512], [6.088, 10.751, 19.229], [7.183, 9.05, 21.99], [1.937, 5.547, 21.981], [9.619, 2.217, 19.494], [2.906, 9.982, 18.356], [10.322, 10.399, 15.95], [2.229, 8.046, 17.631], [4.519, 10.798, 23.088], [9.856, 6.839, 18.282], [6.861, 2.101, 19.835], [7.237, 3.915, 17.724], [5.56, 7.228, 19.365], [1.936, 2.049, 21.981], [9.772, 7.299, 23.084], [9.905, 8.869, 19.8], [5.816, 5.548, 23.457], [8.707, 9.817, 14.617], [4.519, 7.297, 23.087], [5.771, 3.798, 21.503], [8.411, 2.228, 17.843], [9.117, 5.238, 15.486], [5.088, 11.083, 15.006], [3.374, 9.048, 23.509], [4.635, 8.939, 18.832], [0.567, 2.049, 23.452], [4.291, 0.91, 18.768], [1.19, 8.975, 15.382], [6.875, 7.252, 17.897], [0.8, 3.641, 19.314], [3.047, 10.799, 21.697], [8.296, 10.8, 21.7], [5.815, 9.048, 23.462], [2.29, 4.336, 17.911], [8.519, 10.595, 18.509], [4.41, 9.67, 12.64], [10.162, 3.744, 17.682], [1.655, 1.912, 19.825], [7.134, 8.062, 15.099], [2.864, 10.368, 14.401], [1.426, 4.564, 12.474], [5.319, 5.623, 15.028], [4.526, 7.123, 13.416], [0.875, 3.871, 14.618], [9.215, 1.644, 16.155], [9.783, 2.462, 13.977], [7.241, 5.916, 16.146], [6.476, 1.201, 17.439], [6.605, 10.116, 13.719], [4.07, 3.211, 15.525], [8.25, 8.766, 15.38], [3.601, 4.491, 18.223], [7.759, 1.575, 13.305]]}, "run_times": ["melt and quench of 2 cells with the learned potential PET-MAD, 64 runs (164 atoms): 2,567 to 9,556 s each on 4 vCPUs (AMD EPYC, Intel Xeon).", "r²SCAN relaxation in VASP, 128 runs (164 atoms): 756 to 5,720 s each on 16 vCPUs (AMD EPYC, Intel Xeon).", "HSE06 single point in VASP, 4 runs (164 atoms): 1,456 to 2,248 s each on 16 vCPUs (AMD EPYC, Intel Xeon)."]}